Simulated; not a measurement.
{"formula": "Sc2InS", "space_group": "R-3m", "property": "phonon-limited electrical resistivity", "method": {"name": "Harmonic phonons and their coupling to the electrons by linear response in r²SCAN, without spin–orbit coupling, and then the Boltzmann equation, whose result our own script scales to the converged plasma energy", "program": "dft", "known_error": "In our tests it gave 0.35 to 1.6 times the measured resistivities of 37 compounds, and typically 0.85 times."}, "notes": ["The mesh of phonons stands for a supercell 11 Å wide. The electrons' smearing of 0.4 eV, with which the phonons were calculated, can hide a weak charge-density wave. For the sums over the Fermi surface, the phonons and their coupling were interpolated onto a much denser mesh.", "The resistivity that is given without an axis is the inverse of the conductivity's mean over directions, the mean free path is a mean too, and the plasma energy a root mean square.", "The wire is a square one along the best of three directions at right angles, whose walls scatter every electron diffusely. Wires in other directions may differ: in our two tests on cubic metals, they gave up to 7% more in NiAl, and about twice as much in ReO₃.", "In our tests on 20 superconductors, λ in r²SCAN was typically 1.5 times the value inferred from experiment."], "caution": "Some of these results are doubtful; see the notes after them.", "values": {"resistivity_300K_microohm_cm": 29, "resistivity_by_axis_300K_microohm_cm": {"a": 26, "c": 39}, "resistivity_rise_300K_percent_per_K": 0.37, "resistivity_77K_microohm_cm": 4.8, "resistivity_of_8nm_wire_along_best_of_three_axes_300K_microohm_cm": 42, "current_weighted_mean_free_path_300K_nm": 6.3, "drude_lifetime_300K_fs": 12, "electronic_thermal_conductivity_by_wiedemann_franz_300K_W_per_m_K": 25, "plasma_energy_eV": 3.8, "plasma_energy_by_axis_eV": {"a": 4.1, "c": 3.1}, "root_mean_square_fermi_speed_1e6_m_per_s": 0.48, "states_of_both_spins_at_fermi_level_per_eV_per_atom": 0.49, "electron_phonon_coupling_lambda": 0.32, "transport_electron_phonon_coupling": 0.37, "phonon_energy_below_which_half_of_the_transport_coupling_lies_meV": 14, "phonon_energy_below_which_half_of_the_resistivity_at_77K_lies_meV": 7.6}, "structure": {"cell": {"a": 3.573, "c": 22.65}, "sites": [["Sc", "6c", 0, 0, 0.2326], ["In", "3a", 0, 0, 0], ["S", "3b", 0, 0, 0.5]], "relaxed_in": "r²SCAN", "starting_structure": "a calculated one from the Alexandria database"}, "ground_state": {"method": "r²SCAN", "program": "dft", "energy_above_hull_meV_per_atom": 23, "magnetic_order": "none"}, "notes_on_the_results": {"notes": ["In μΩ cm, the resistivity is 1207 times the transport coupling, λ_tr, over the square of the plasma energy in eV, times 0.95 for how fully 300 K excites the phonons, and times 0.98 for the rest: the current favours the states that scatter least, and the bands change within kT of the Fermi level. The rise with temperature and the value at 77 K are by Ziman's formula, which at 77 K lay 10 to 80% above the full Boltzmann equation in our tests.", "The mean free path isn't scaled to the converged plasma energy, and its convergence with the mesh for the Fermi surface wasn't checked. With an eighth of the points on the mesh for the Fermi surface, the resistivity comes out 3% lower, and changes by up to 4% along single directions, and the wire's differs by 2%. The full mesh's density of states is within 3% of the converged one. The phonons' own mesh wasn't refined. At q = (0, 0, 1.5) and q = (0.5, 0, 0.5) in the reciprocal axes of the cell that is given, where a distortion would double the primitive cell, the phonons are merely interpolated, so an instability there could be missed."]}, "run_times": {"this_property": ["r²SCAN single point (4 atoms, 121 k-points): 5 s on 4 vCPUs (Intel Xeon Platinum 8375C).", "r²SCAN relaxation (4 atoms, 512 k-points, 4 steps): 5 s on 4 vCPUs (AMD EPYC 9R45).", "r²SCAN relaxation (4 atoms, 2,700 k-points, 4 steps): 11 s on 16 vCPUs (AMD EPYC).", "r²SCAN DFPT electron–phonon coupling with its ground state, Boltzmann resistivity and Eliashberg equations (4 atoms, 432 k-points, 16-point q-mesh, 8,192-point fine k- and q-mesh): 18 min on 16 vCPUs (AMD EPYC).", "Together these used 4.9 vCPU-hours."]}}